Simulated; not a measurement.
{"series": "NH₃ splitting across the bonds of organosilicate glass (SiCOH) with CH₂ as a quarter of its bridges", "what_changes": "the bond", "about": "These values are gathered from the members' own records, and the series may have further members that aren't given here. A pair of members is compared in the methods that have both. The methods disagree on it if two put it in opposite orders, each by more than any stated margin, and it's otherwise too close to tell if one is within that margin. Signs are counted likewise. A percentage is null where the mean size is within the margin. Agreement between methods doesn't show that they're right.", "quantities": [{"quantity": "the lowest top over the free gas, in eV", "methods_and_checks": ["Plane-wave PAW DFT in VASP 6.6.1, at Γ, in periodic amorphous cells with no surface, which a learned potential quenched or annealed and DFT relaxed. The learned potential PET-MAD searched the bonds, and r²SCAN+rVV10 repeated a few. The other methods are single points at its structures. A molecule H–Y splits across a bond M–X, to give M–Y and X–H. It reacts, with no second one to help it, and energies have no zero-point term. A top is a path's highest saddle, and its barrier counts from the lowest minimum found before it, inside the film. A lowest value is among the few bonds that DFT repeated, and a typical one is a mean over about three near the potential's median. Energies over the free gas include the strain of making room in a cell of fixed volume, which a surface would spare, and which can outweigh the bonds' own energies in a dense film or for a large molecule. At a metal, Y usually ends among several cations, of which M is only one and needn't be the nearest, so a film's different bonds can give much the same products. In a silicate X may have no second Si, so that the reaction there cuts no bridge between two Si. These reactions missed our thin check against measurements: the lowest energies of reaction were about 1.1 eV (530%) too low, the measured ones lay between our lowest and typical ones, and one of three orders was wrong. In small molecules all four functionals put such tops about 0.2 eV (15%) under CCSD(T)'s, so their agreement doesn't bound the error. A typical value is also unsure by about 0.2 eV (11 to 27%), from the choice of bonds. In films with a metal, a harder search moved values by up to 0.4 eV (about half their size), and a large molecule's typical ones by far more."], "members": [{"member": "Si–C", "r²SCAN+rVV10": 1.55, "r²SCAN": 1.77, "rev-vdW-DF2": 1.51, "PBE0-D3(BJ)": 1.54}, {"member": "Si–O", "r²SCAN+rVV10": 1.08, "r²SCAN": 1.32, "rev-vdW-DF2": 0.99, "PBE0-D3(BJ)": 1.15}], "agreement": {"margin": 0.1, "all methods": {"on_each_member's_sign": {"agree": 2, "disagree": 0}, "on_each_pair's_order": {"agree": 1, "disagree": 0}}, "r²SCAN against r²SCAN+rVV10": {"on_each_member's_sign": {"agree": 2, "disagree": 0}, "on_each_pair's_order": {"agree": 1, "disagree": 0}, "mean_difference": 0.23, "mean_absolute_difference_as_percent_of_the_mean_size": 17.5, "mean_absolute_difference_in_changes_between_members_as_percent_of_their_mean_size": 4.3}, "rev-vdW-DF2 against r²SCAN+rVV10": {"on_each_member's_sign": {"agree": 2, "disagree": 0}, "on_each_pair's_order": {"agree": 1, "disagree": 0}, "mean_difference": -0.065, "mean_absolute_difference_as_percent_of_the_mean_size": 4.9, "mean_absolute_difference_in_changes_between_members_as_percent_of_their_mean_size": 10.6}, "PBE0-D3(BJ) against r²SCAN+rVV10": {"on_each_member's_sign": {"agree": 2, "disagree": 0}, "on_each_pair's_order": {"agree": 1, "disagree": 0}, "mean_difference": 0.03, "mean_absolute_difference_as_percent_of_the_mean_size": 3.0, "mean_absolute_difference_in_changes_between_members_as_percent_of_their_mean_size": 17.0}}}, {"quantity": "the barrier at the bond with the lowest top, in eV", "methods_and_checks": ["Plane-wave PAW DFT in VASP 6.6.1, at Γ, in periodic amorphous cells with no surface, which a learned potential quenched or annealed and DFT relaxed. The learned potential PET-MAD searched the bonds, and r²SCAN+rVV10 repeated a few. The other methods are single points at its structures. A molecule H–Y splits across a bond M–X, to give M–Y and X–H. It reacts, with no second one to help it, and energies have no zero-point term. A top is a path's highest saddle, and its barrier counts from the lowest minimum found before it, inside the film. A lowest value is among the few bonds that DFT repeated, and a typical one is a mean over about three near the potential's median. Energies over the free gas include the strain of making room in a cell of fixed volume, which a surface would spare, and which can outweigh the bonds' own energies in a dense film or for a large molecule. At a metal, Y usually ends among several cations, of which M is only one and needn't be the nearest, so a film's different bonds can give much the same products. In a silicate X may have no second Si, so that the reaction there cuts no bridge between two Si. These reactions missed our thin check against measurements: the lowest energies of reaction were about 1.1 eV (530%) too low, the measured ones lay between our lowest and typical ones, and one of three orders was wrong. In small molecules all four functionals put such tops about 0.2 eV (15%) under CCSD(T)'s, so their agreement doesn't bound the error. A typical value is also unsure by about 0.2 eV (11 to 27%), from the choice of bonds. In films with a metal, a harder search moved values by up to 0.4 eV (about half their size), and a large molecule's typical ones by far more."], "members": [{"member": "Si–C", "r²SCAN+rVV10": 0.75, "r²SCAN": 0.75, "rev-vdW-DF2": 0.73, "PBE0-D3(BJ)": 0.74}, {"member": "Si–O", "r²SCAN+rVV10": 1.4, "r²SCAN": 1.4, "rev-vdW-DF2": 1.25, "PBE0-D3(BJ)": 1.41}], "agreement": {"margin": 0.1, "all methods": {"on_each_member's_sign": {"agree": 2, "disagree": 0}, "on_each_pair's_order": {"agree": 1, "disagree": 0}}, "r²SCAN against r²SCAN+rVV10": {"on_each_member's_sign": {"agree": 2, "disagree": 0}, "on_each_pair's_order": {"agree": 1, "disagree": 0}, "mean_difference": 0.0, "mean_absolute_difference_as_percent_of_the_mean_size": 0.0, "mean_absolute_difference_in_changes_between_members_as_percent_of_their_mean_size": 0.0}, "rev-vdW-DF2 against r²SCAN+rVV10": {"on_each_member's_sign": {"agree": 2, "disagree": 0}, "on_each_pair's_order": {"agree": 1, "disagree": 0}, "mean_difference": -0.085, "mean_absolute_difference_as_percent_of_the_mean_size": 7.9, "mean_absolute_difference_in_changes_between_members_as_percent_of_their_mean_size": 20.0}, "PBE0-D3(BJ) against r²SCAN+rVV10": {"on_each_member's_sign": {"agree": 2, "disagree": 0}, "on_each_pair's_order": {"agree": 1, "disagree": 0}, "mean_difference": 0.0, "mean_absolute_difference_as_percent_of_the_mean_size": 0.9, "mean_absolute_difference_in_changes_between_members_as_percent_of_their_mean_size": 3.1}}}, {"quantity": "the lowest energy of reaction, in eV", "methods_and_checks": ["Plane-wave PAW DFT in VASP 6.6.1, at Γ, in periodic amorphous cells with no surface, which a learned potential quenched or annealed and DFT relaxed. The learned potential PET-MAD searched the bonds, and r²SCAN+rVV10 repeated a few. The other methods are single points at its structures. A molecule H–Y splits across a bond M–X, to give M–Y and X–H. It reacts, with no second one to help it, and energies have no zero-point term. A top is a path's highest saddle, and its barrier counts from the lowest minimum found before it, inside the film. A lowest value is among the few bonds that DFT repeated, and a typical one is a mean over about three near the potential's median. Energies over the free gas include the strain of making room in a cell of fixed volume, which a surface would spare, and which can outweigh the bonds' own energies in a dense film or for a large molecule. At a metal, Y usually ends among several cations, of which M is only one and needn't be the nearest, so a film's different bonds can give much the same products. In a silicate X may have no second Si, so that the reaction there cuts no bridge between two Si. These reactions missed our thin check against measurements: the lowest energies of reaction were about 1.1 eV (530%) too low, the measured ones lay between our lowest and typical ones, and one of three orders was wrong. In small molecules all four functionals put such tops about 0.2 eV (15%) under CCSD(T)'s, so their agreement doesn't bound the error. A typical value is also unsure by about 0.2 eV (11 to 27%), from the choice of bonds. In films with a metal, a harder search moved values by up to 0.4 eV (about half their size), and a large molecule's typical ones by far more."], "members": [{"member": "Si–C", "r²SCAN+rVV10": -0.66, "r²SCAN": -0.46, "rev-vdW-DF2": -0.58, "PBE0-D3(BJ)": -0.67}, {"member": "Si–O", "r²SCAN+rVV10": 0.15, "r²SCAN": 0.35, "rev-vdW-DF2": 0.12, "PBE0-D3(BJ)": 0.16}], "agreement": {"margin": 0.1, "all methods": {"on_each_member's_sign": {"agree": 2, "disagree": 0}, "on_each_pair's_order": {"agree": 1, "disagree": 0}}, "r²SCAN against r²SCAN+rVV10": {"on_each_member's_sign": {"agree": 2, "disagree": 0}, "on_each_pair's_order": {"agree": 1, "disagree": 0}, "mean_difference": 0.2, "mean_absolute_difference_as_percent_of_the_mean_size": 49.4, "mean_absolute_difference_in_changes_between_members_as_percent_of_their_mean_size": 0.0}, "rev-vdW-DF2 against r²SCAN+rVV10": {"on_each_member's_sign": {"agree": 2, "disagree": 0}, "on_each_pair's_order": {"agree": 1, "disagree": 0}, "mean_difference": 0.025, "mean_absolute_difference_as_percent_of_the_mean_size": 13.6, "mean_absolute_difference_in_changes_between_members_as_percent_of_their_mean_size": 13.6}, "PBE0-D3(BJ) against r²SCAN+rVV10": {"on_each_member's_sign": {"agree": 2, "disagree": 0}, "on_each_pair's_order": {"agree": 1, "disagree": 0}, "mean_difference": 0.0, "mean_absolute_difference_as_percent_of_the_mean_size": 2.5, "mean_absolute_difference_in_changes_between_members_as_percent_of_their_mean_size": 2.5}}}, {"quantity": "a typical top over the free gas, in eV", "methods_and_checks": ["Plane-wave PAW DFT in VASP 6.6.1, at Γ, in periodic amorphous cells with no surface, which a learned potential quenched or annealed and DFT relaxed. The learned potential PET-MAD searched the bonds, and r²SCAN+rVV10 repeated a few. The other methods are single points at its structures. A molecule H–Y splits across a bond M–X, to give M–Y and X–H. It reacts, with no second one to help it, and energies have no zero-point term. A top is a path's highest saddle, and its barrier counts from the lowest minimum found before it, inside the film. A lowest value is among the few bonds that DFT repeated, and a typical one is a mean over about three near the potential's median. Energies over the free gas include the strain of making room in a cell of fixed volume, which a surface would spare, and which can outweigh the bonds' own energies in a dense film or for a large molecule. At a metal, Y usually ends among several cations, of which M is only one and needn't be the nearest, so a film's different bonds can give much the same products. In a silicate X may have no second Si, so that the reaction there cuts no bridge between two Si. These reactions missed our thin check against measurements: the lowest energies of reaction were about 1.1 eV (530%) too low, the measured ones lay between our lowest and typical ones, and one of three orders was wrong. In small molecules all four functionals put such tops about 0.2 eV (15%) under CCSD(T)'s, so their agreement doesn't bound the error. A typical value is also unsure by about 0.2 eV (11 to 27%), from the choice of bonds. In films with a metal, a harder search moved values by up to 0.4 eV (about half their size), and a large molecule's typical ones by far more."], "members": [{"member": "Si–C", "note": "It's over 3 bonds.", "r²SCAN+rVV10": 2.24, "r²SCAN": 2.45, "rev-vdW-DF2": 2.2, "PBE0-D3(BJ)": 2.31}, {"member": "Si–O", "note": "It's over 3 bonds.", "r²SCAN+rVV10": 1.99, "r²SCAN": 2.23, "rev-vdW-DF2": 1.94, "PBE0-D3(BJ)": 2.03}], "agreement": {"margin": 0.1, "all methods": {"on_each_member's_sign": {"agree": 2, "disagree": 0}, "on_each_pair's_order": {"agree": 1, "disagree": 0}}, "r²SCAN against r²SCAN+rVV10": {"on_each_member's_sign": {"agree": 2, "disagree": 0}, "on_each_pair's_order": {"agree": 1, "disagree": 0}, "mean_difference": 0.225, "mean_absolute_difference_as_percent_of_the_mean_size": 10.6, "mean_absolute_difference_in_changes_between_members_as_percent_of_their_mean_size": 12.0}, "rev-vdW-DF2 against r²SCAN+rVV10": {"on_each_member's_sign": {"agree": 2, "disagree": 0}, "on_each_pair's_order": {"agree": 1, "disagree": 0}, "mean_difference": -0.045, "mean_absolute_difference_as_percent_of_the_mean_size": 2.1, "mean_absolute_difference_in_changes_between_members_as_percent_of_their_mean_size": 4.0}, "PBE0-D3(BJ) against r²SCAN+rVV10": {"on_each_member's_sign": {"agree": 2, "disagree": 0}, "on_each_pair's_order": {"agree": 1, "disagree": 0}, "mean_difference": 0.055, "mean_absolute_difference_as_percent_of_the_mean_size": 2.6, "mean_absolute_difference_in_changes_between_members_as_percent_of_their_mean_size": 12.0}}}, {"quantity": "a typical barrier, in eV", "methods_and_checks": ["Plane-wave PAW DFT in VASP 6.6.1, at Γ, in periodic amorphous cells with no surface, which a learned potential quenched or annealed and DFT relaxed. The learned potential PET-MAD searched the bonds, and r²SCAN+rVV10 repeated a few. The other methods are single points at its structures. A molecule H–Y splits across a bond M–X, to give M–Y and X–H. It reacts, with no second one to help it, and energies have no zero-point term. A top is a path's highest saddle, and its barrier counts from the lowest minimum found before it, inside the film. A lowest value is among the few bonds that DFT repeated, and a typical one is a mean over about three near the potential's median. Energies over the free gas include the strain of making room in a cell of fixed volume, which a surface would spare, and which can outweigh the bonds' own energies in a dense film or for a large molecule. At a metal, Y usually ends among several cations, of which M is only one and needn't be the nearest, so a film's different bonds can give much the same products. In a silicate X may have no second Si, so that the reaction there cuts no bridge between two Si. These reactions missed our thin check against measurements: the lowest energies of reaction were about 1.1 eV (530%) too low, the measured ones lay between our lowest and typical ones, and one of three orders was wrong. In small molecules all four functionals put such tops about 0.2 eV (15%) under CCSD(T)'s, so their agreement doesn't bound the error. A typical value is also unsure by about 0.2 eV (11 to 27%), from the choice of bonds. In films with a metal, a harder search moved values by up to 0.4 eV (about half their size), and a large molecule's typical ones by far more."], "members": [{"member": "Si–C", "note": "It's over 3 bonds.", "r²SCAN+rVV10": 2.64, "r²SCAN": 2.66, "rev-vdW-DF2": 2.56, "PBE0-D3(BJ)": 2.7}, {"member": "Si–O", "note": "It's over 3 bonds.", "r²SCAN+rVV10": 2.19, "r²SCAN": 2.21, "rev-vdW-DF2": 2.04, "PBE0-D3(BJ)": 2.2}], "agreement": {"margin": 0.1, "all methods": {"on_each_member's_sign": {"agree": 2, "disagree": 0}, "on_each_pair's_order": {"agree": 1, "disagree": 0}}, "r²SCAN against r²SCAN+rVV10": {"on_each_member's_sign": {"agree": 2, "disagree": 0}, "on_each_pair's_order": {"agree": 1, "disagree": 0}, "mean_difference": 0.02, "mean_absolute_difference_as_percent_of_the_mean_size": 0.8, "mean_absolute_difference_in_changes_between_members_as_percent_of_their_mean_size": 0.0}, "rev-vdW-DF2 against r²SCAN+rVV10": {"on_each_member's_sign": {"agree": 2, "disagree": 0}, "on_each_pair's_order": {"agree": 1, "disagree": 0}, "mean_difference": -0.115, "mean_absolute_difference_as_percent_of_the_mean_size": 4.8, "mean_absolute_difference_in_changes_between_members_as_percent_of_their_mean_size": 15.6}, "PBE0-D3(BJ) against r²SCAN+rVV10": {"on_each_member's_sign": {"agree": 2, "disagree": 0}, "on_each_pair's_order": {"agree": 1, "disagree": 0}, "mean_difference": 0.035, "mean_absolute_difference_as_percent_of_the_mean_size": 1.4, "mean_absolute_difference_in_changes_between_members_as_percent_of_their_mean_size": 11.1}}}, {"quantity": "a typical energy of reaction, in eV", "methods_and_checks": ["Plane-wave PAW DFT in VASP 6.6.1, at Γ, in periodic amorphous cells with no surface, which a learned potential quenched or annealed and DFT relaxed. The learned potential PET-MAD searched the bonds, and r²SCAN+rVV10 repeated a few. The other methods are single points at its structures. A molecule H–Y splits across a bond M–X, to give M–Y and X–H. It reacts, with no second one to help it, and energies have no zero-point term. A top is a path's highest saddle, and its barrier counts from the lowest minimum found before it, inside the film. A lowest value is among the few bonds that DFT repeated, and a typical one is a mean over about three near the potential's median. Energies over the free gas include the strain of making room in a cell of fixed volume, which a surface would spare, and which can outweigh the bonds' own energies in a dense film or for a large molecule. At a metal, Y usually ends among several cations, of which M is only one and needn't be the nearest, so a film's different bonds can give much the same products. In a silicate X may have no second Si, so that the reaction there cuts no bridge between two Si. These reactions missed our thin check against measurements: the lowest energies of reaction were about 1.1 eV (530%) too low, the measured ones lay between our lowest and typical ones, and one of three orders was wrong. In small molecules all four functionals put such tops about 0.2 eV (15%) under CCSD(T)'s, so their agreement doesn't bound the error. A typical value is also unsure by about 0.2 eV (11 to 27%), from the choice of bonds. In films with a metal, a harder search moved values by up to 0.4 eV (about half their size), and a large molecule's typical ones by far more."], "members": [{"member": "Si–C", "note": "It's over 3 bonds.", "r²SCAN+rVV10": 0.2, "r²SCAN": 0.41, "rev-vdW-DF2": 0.29, "PBE0-D3(BJ)": 0.26}, {"member": "Si–O", "note": "It's over 3 bonds.", "r²SCAN+rVV10": 1.24, "r²SCAN": 1.48, "rev-vdW-DF2": 1.22, "PBE0-D3(BJ)": 1.27}], "agreement": {"margin": 0.1, "all methods": {"on_each_member's_sign": {"agree": 2, "disagree": 0}, "on_each_pair's_order": {"agree": 1, "disagree": 0}}, "r²SCAN against r²SCAN+rVV10": {"on_each_member's_sign": {"agree": 2, "disagree": 0}, "on_each_pair's_order": {"agree": 1, "disagree": 0}, "mean_difference": 0.225, "mean_absolute_difference_as_percent_of_the_mean_size": 31.2, "mean_absolute_difference_in_changes_between_members_as_percent_of_their_mean_size": 2.9}, "rev-vdW-DF2 against r²SCAN+rVV10": {"on_each_member's_sign": {"agree": 2, "disagree": 0}, "on_each_pair's_order": {"agree": 1, "disagree": 0}, "mean_difference": 0.035, "mean_absolute_difference_as_percent_of_the_mean_size": 7.6, "mean_absolute_difference_in_changes_between_members_as_percent_of_their_mean_size": 10.6}, "PBE0-D3(BJ) against r²SCAN+rVV10": {"on_each_member's_sign": {"agree": 2, "disagree": 0}, "on_each_pair's_order": {"agree": 1, "disagree": 0}, "mean_difference": 0.045, "mean_absolute_difference_as_percent_of_the_mean_size": 6.3, "mean_absolute_difference_in_changes_between_members_as_percent_of_their_mean_size": 2.9}}}]}